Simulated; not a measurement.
{"formula": "MoSe2", "space_group": "P6_3/mmc", "property": "the gap and the moments in HISS, a hybrid with two range separations", "method": {"name": "a middle-range hybrid, starting from the crystal as relaxed in r²SCAN+rVV10", "program": "dft", "run_in": "HISS", "in_general": "HISS has exact exchange only at middle range (Lucero et al., 2012). Spin–orbit coupling and zero-point motion are left out. Allowing for those, in our tests it usually beat HSE06 in main-group semiconductors above 1.5 eV (tetrahedral ones mostly within 0.3), copper and silver halides, and wide-gap ionic crystals, though there it stays too narrow. Narrower gaps were too wide, and transition-metal oxides' by up to 3 eV. The DFT code gives the levels and the moments, and our own scripts find the band edges among them.", "caveats": ["The authors of HISS fitted its three parameters partly to the band gaps of a small set of solids, and this crystal may have been among them."]}, "notes": ["The DFT code calculated the crystal as relaxed in r²SCAN+rVV10, with no atom moved, in HISS, which has exact exchange only at middle range, on PBE: at most 36%, where two electrons are 0.8 Å apart, and none where they meet or are far apart."], "structure": {"cell": {"a": 3.305, "c": 13.092}, "sites": [["Mo", "2c", "1/3", "2/3", 0.25], ["Se", "4f", "1/3", "2/3", 0.6234]], "relaxed_in": "r²SCAN+rVV10", "starting_structure": "a calculated one from the Materials Project"}, "values": {"band_gap_by_HISS_in_eV": 1.49, "excess_of_the_least_direct_gap_over_the_band_gap_by_HISS_in_eV": 0.35}, "notes_on_the_results": {"notes": ["Band gap (HISS): 1.49 eV, indirect, from Γ to a point near k = (0.18, 0.18, 0). The least direct gap is 1.84 eV, at K. r²SCAN+rVV10's own gap is 0.98 eV, and its least direct gap is 1.49 eV. Here k is in the reciprocal axes of the conventional cell."]}, "run_times": {"this_calculation": ["HISS single point with band energies (6 atoms, 128 k-points, bands at 3 k-points): 24 s on 16 vCPUs (AMD EPYC)."]}}